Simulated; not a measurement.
{"property": "adsorption energy beyond DFT", "adsorbate": "SiMe3(OMe)", "adsorbate_name": "methoxytrimethylsilane", "adsorbate_formula": "C4H12OSi", "surface": "Mo(110), with half a layer of O in threefold hollows (2×1)", "series": ["Adsorption of trimethylsilyl compounds, Me3SiX, on Mo(110), with half a layer of O in threefold hollows (2×1), changing the group X", "Adsorption of SiMe3(OMe) on metals with adsorbed O, changing the metal, with its usual cover of O", "Adsorption of SiMe3(OMe) on the metals, nitrides and oxides that meet in selective deposition, changing the surface"], "definition": "The energy of the slab with one adsorbate, less those of the relaxed clean slab and the free adsorbate, so that a negative one means binding. It has no zero-point, thermal or spin–orbit term.", "slab": "The slab was cut from the bulk crystal, with 4 atomic layers. The lowest 2 are held at the bulk's places. Its cell has 64 Mo and 8 O, and one adsorbate on one side, which is 0.89 per nm².", "structures": "A value beyond DFT is from single points on r²SCAN+rVV10's lattice and structures, and not at its own minimum. The structure with the adsorbate is the lowest found in which it stays whole, from poses that learned potentials proposed. Its O is bonded to 1 Mo of the surface.", "methods": {"RPA": "Exact exchange and the RPA's correlation on PBEsol's orbitals, with PAW, cutoffs of 570 eV for the orbitals and 200 eV for the response, and the DFT code's own corrections for that cutoff and for the mesh. It takes the whole slab, without spin, in a cell 26 Å high, with a shifted 2×2 mesh, and the free adsorbate in a box. The slab has Fermi–Dirac smearing of 0.1 eV.", "the functionals": "Plane-wave PAW DFT, with a dipole correction and Gaussian smearing of 0.2 eV, extrapolated to none. r²SCAN+rVV10 relaxed the slabs at a cutoff of 570 eV with a Γ-centred 3×3 mesh. rev-vdW-DF2 and vdW-DF2 each relaxed the lowest structure and its references again, with no search of its own (so a looser form may be lower in it) and with the slab scaled to its own lattice, at 510 eV (570 for vdW-DF2). The free adsorbate is in a box, at Γ with 0.01 eV of smearing, relaxed from a conformer that the learned potential OrbMol chose. The DFT code's cutoffs are the middle of a smooth edge, and its single points have its search for lower electronic states. The slab's runs have no spin."}, "known_errors": {"beyond DFT": "This sort of face and adsorbate is unchecked against measurements. Against 16 measured energies of NH₃ and small organic molecules on Cu, Ag, Au and Pt, RPA erred by 0.12 eV (18%) on average, and missed our marks for changes between like cases; r²SCAN+rVV10 erred by 0.22 eV (31%) in the same cases. In tests of convergence alone, a finer mesh or a higher response cutoff moved the RPA by 0.01 eV (1%) on average.", "the functionals": "This sort of face wasn't checked against measurements. On others r²SCAN+rVV10 mostly bound small adsorbates too strongly, with mean errors of 23% for atoms, radicals and CO on bare metals, 31% for other molecules there and 41% on bare conducting compounds. Against the RPA on its own structures, on Cu, Ru, Mo and TiN, r²SCAN+rVV10 bound molecules more strongly by 0.42 eV on average (44%, in 38 cases), and atoms and radicals by 0.45 eV (12%, in 17). rev-vdW-DF2 did so by 21% and 13%. In 70 random cases, two searches that were at least as thorough as this one differed by over 0.05 eV in five (by up to 1.2 eV, or about 50%), and in a sixth only one of them found a minimum with the molecule whole. So a lower structure is missed in a few per cent or more. In 25 cases, 1.3 to 2 times the area moved the energy by 0.02 eV on average (1%), and 0.19 at most. On ten metallic faces two more held layers moved CO's and O's energies by 0.06 eV on average (2%), and by 0.13 at most."}, "notes": ["The pattern of O is borrowed from W(110).", "In r²SCAN+rVV10 the search also met a lower product of a reaction, so the whole adsorbate is at best metastable."], "adsorption_energy_eV": {"RPA": -0.67, "r²SCAN+rVV10": -0.95, "rev-vdW-DF2": -0.77, "vdW-DF2": -0.62}, "agreement": "All the methods agree on the sign.", "structure": {"about": "In Å, from the slab's nearest atom, with z along the outward normal.", "cell_ang": [[10.891, 0.0, 0.0], [-3.63, 10.268, 0.0], [0.0, 0.0, 29.0]], "adsorbate": ["Si 1.43 3.32 2.59", "C 2.02 1.63 2.13", "H 2.15 1.10 3.08", "H 3.00 1.64 1.64", "H 1.31 1.05 1.55", "C 2.73 4.08 3.69", "H 2.42 5.01 4.18", "H 2.99 3.37 4.48", "H 3.63 4.28 3.11", "C -0.25 3.22 3.36", "H -0.23 2.53 4.21", "H -0.96 2.82 2.62", "H -0.64 4.17 3.72", "C 1.16 5.74 1.71", "O 1.28 4.39 1.23", "H 0.62 5.77 2.67", "H 0.53 6.31 1.00", "H 2.14 6.21 1.80"], "nearest_atoms_of_the_slab": ["O 0.00 0.00 0.00", "Mo 1.31 6.91 -1.21", "O 4.55 2.59 0.02", "O 2.75 7.74 -0.01", "Mo 2.21 4.28 -1.05", "O 3.70 5.19 0.05", "O -0.91 2.56 0.01", "O -1.80 5.15 0.01", "Mo 3.11 1.76 -1.18", "Mo -1.29 6.78 -1.13", "Mo 0.51 1.63 -1.13", "Mo -0.38 4.20 -1.10", "Mo 1.44 -0.93 -1.12", "O 5.43 0.02 0.01", "Mo 4.16 6.78 -1.12", "O -2.72 7.72 0.01", "Mo 0.40 9.45 -1.17"]}, "run_times": ["the RPA on PBEsol's orbitals, in the DFT code (90 atoms): 330 s on one H100.", "the RPA on PBEsol's orbitals, in the DFT code (72 atoms): 264 s on one H200.", "the RPA on PBEsol's orbitals, for the free adsorbate, in the DFT code (18 atoms): 50 s on one H100."]}